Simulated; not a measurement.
{"formula": "Dy2HgO4", "space_group": "C2/m", "property": "effective masses", "method": {"name": "r²SCAN without spin–orbit coupling or phonons, as the bare bands' conductivity masses, averaged over each edge's carriers at 300 K", "program": "Our DFT code and BoltzTraP2 26.3.1"}, "notes": ["A carrier's mass is the harmonic mean over directions.", "The distance to the next band is the least at one k-point, among the states within 0.1 eV of the edge.", "Real 4f levels, which are left out, can lie within the gap, and then take the place of a band edge.", "Coordinates of k are in the reciprocal axes of the conventional cell.", "The remaining notes are on the crystal's structure and ground state.", "Dy is calculated as trivalent, with its 4f electrons held in the core, so their moment and levels are left out. Its PAW file is pslibrary's, regenerated with an added f projector that was set by agreement with VASP.", "The gap in r²SCAN is usually too narrow, but the 4f levels that are left out, above all Pr's and Tb's, can really lie inside a wide gap, and make the real one narrower still.", "The ground state's values with spin–orbit coupling are our DFT code's without it, plus the changes that VASP finds in r²SCAN, since our DFT code can't add it with our PAW files that hold 4f electrons in the core."], "caution": "Some of these results are doubtful; see the notes after them.", "values": {"electron_mass_mₑ": 1.2, "electron_masses_by_direction_mₑ": {"at 16° from a": 0.77, "along b": 1.2, "at 16° from the normal to the ab plane": 3.3}, "electron_density_of_states_mass_mₑ": 1.4, "effective_density_of_conduction_states_at_300_K_per_cm3": 4e+19, "conduction_bottom_at": "Γ", "distance_to_the_next_conduction_band_eV": 1.59, "hole_mass_mₑ": 3.3, "hole_masses_by_direction_mₑ": {"at 12° from the normal to the bc plane": 2.2, "at 12° from c": 4.4, "along b": 4.6}, "hole_density_of_states_mass_mₑ": 7.4, "effective_density_of_valence_states_at_300_K_per_cm3": 5.1e+20, "valence_top_at": "near k = (1, 0.33, 0)", "distance_to_the_next_valence_band_eV": 0.04}, "structure": {"cell": {"a": 13.521, "b": 3.608, "c": 10.037, "beta": 122.45}, "sites": [["Dy", "4i", 0.1189, 0, 0.4614], ["Dy", "4i", 0.3401, 0, 0.1996], ["Hg", "4i", 0.3867, 0, 0.8387], ["O", "4i", 0.0822, 0, 0.6528], ["O", "4i", 0.2672, 0, 0.3871], ["O", "4i", 0.298, 0, 0.9456], ["O", "4i", 0.4651, 0, 0.7186]], "relaxed_in": "r²SCAN", "starting_structure": "a calculated one from the Open Quantum Materials Database"}, "ground_state": {"method": "r²SCAN", "program": "our DFT code", "energy_above_hull_meV_per_atom": 0, "magnetic_order_without_4f_moments": "none"}, "notes_on_the_results": {"on_the_method": {"known_error": "We have no test on bands as narrow as its holes', whose masses depend strongly on the functional, and whose real carriers often hop as small polarons."}}, "run_times": {"this_property": ["Our DFT code, r²SCAN single point with band energies, 5 runs (14 atoms, 54 k-points): from 9 s (bands at 85 k-points) to 22 s (bands at 320 k-points) on 16 vCPUs (Intel Xeon), summing to 77 s.", "Our DFT code, r²SCAN single point with band energies (14 atoms, 54 k-points, bands at 1 k-point): 11 s on 4 vCPUs (Intel Xeon).", "BoltzTraP2, band interpolation and Boltzmann transport (14 atoms, 6 bands, 608 irreducible k-points): 10 s on 4 vCPUs (Intel Xeon).", "Together these used 22 vCPU-minutes."]}}